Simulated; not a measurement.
{"step": "H2* → 2 H*", "covered_by": "Ni*, 15 in the cell, or 13.0 a nm²", "face": "NiSi₂(111)", "about": "Part of a network of reactions for the thermal atomic layer deposition of NiSi2 on itself. The slab was cut from the crystal at rev-vdW-DF2's lattice (a = 5.437 Å), and is 10.9 Å thick, with its lowest 50% of atoms held and Si outermost. In rev-vdW-DF2 it had the lowest surface energy of 18 endings of 9 low-index faces that aren't polar, each in its smallest cell, at chemical potentials midway between those of the film's equilibria with its two neighbouring solids. In rev-vdW-DF2's tests of this slab with Cl, CO and an adatom, a finer k-mesh than the energies' moved an energy of adsorption by up to 0.02 eV (2.5%), a wider cell (where the site was the same) by 0.009 eV (1.1%), and more held layers by 0.01 eV (1.2%), where the percentages are of those energies' mean size.", "method": "Plane-wave PAW DFT in our DFT code. rev-vdW-DF2 made the structures and vibrations, from starts that learned potentials proposed, and r²SCAN+rVV10, optB88-vdW and RPBE are single points on those structures. optB88-vdW is close kin to rev-vdW-DF2, so their agreement shows little. RPBE has no dispersion, so it binds large fragments too weakly, to the slab and to each other. A star marks what is adsorbed. Energies are electronic, with no zero-point energy unless they say so. PET-MAD ran with D3 dispersion. The slab is Ni36Si72, with its lowest 54 atoms held, in a cell of 1.15 nm² by 27.5 Å, with a dipole correction. Its k-mesh is 2×2 shifted for structures and 3×3 shifted for energies, which are extrapolated from a Gaussian smearing of 0.2 eV. Each energy had a search for lower electronic states. rev-vdW-DF2's also tested for a magnet, and the other methods have spin only where it found one. But r²SCAN+rVV10, which favours magnets, was tried with spin on this layer in any case. In a bond or a structure the slab's atoms are marked (s) and the layer's (l), and z is from the slab's highest atom under the layer alone. Atoms count as bonded within 1.22 times the sum of their covalent radii plus 0.1 Å, and hollows of different stacking aren't told apart. Wavenumbers are with the slab held still, so by the reduced mass the stretch of a bond to one of its atoms is too low, by up to about half where that atom is much the lighter. The layer is held still too, so the stretch of a heavy atom's bond to one of its light atoms can be several times too low. The layer serves as the surface. Its atoms stay near their places in the lowest arrangement found in which all touch the slab, and none of the slab's moves by over about 1.8 Å. Each energy is taken against that layer alone. Whatever the equation names is added to the whole layer. Whether such a layer would form, or last at a process's temperature, isn't tested here. Each reactant and product is at its lowest found, in a cell of its own with the whole layer.", "the_layer_alone_in_rev-vdW-DF2": {"copies_by_their_bonds": {"Ni to 3 Ni and 4 Si": 9, "Ni to 1 Ni and 3 Si": 6}, "contacts_of_bonding_length_between_copies": {"Ni–Ni": 18}, "it_rebuilds_the_face": "It moves atoms of the slab by up to about 1.3 Å."}, "search": "The learned potential PET-MAD began 18 scans and 40 guesses with the bonds half made, and refined the lowest. DFT tried 2 of its lowest paths, and a lower one may exist. Moves between sites are taken to be faster than the step.", "known_errors": ["Against 15 barriers of small molecules on Ru, Rh, Ir and NiAl, derived from measurements (three are those of functionals that match molecular beams, one of them RPBE), the mean absolute error was 0.41 eV (46% of the mean size) in rev-vdW-DF2, 0.50 (55%) in r²SCAN+rVV10, 0.35 (39%) in optB88-vdW and 0.16 (18%) in RPBE. On average rev-vdW-DF2 put the 7 from the gas 0.56 eV (77%) too low, the 5 splittings on the surface 0.29 eV (31%) too low and the 3 recombinations 0.28 eV (22%) too high. In rev-vdW-DF2, 29 differences between them of over 0.2 eV (0.87 on average) were 58% off, and 86% had the right sign. So rev-vdW-DF2 missed our pass mark (0.2 eV and 25%, with differences under 50% off and 85% right in sign). RPBE met it. Trends between faces are barely tested. No measured case had a halogen, a precursor or a large ligand, or was on Mo or a silicide.", "That check is of clean faces. Among spectators only two values were checked, water's binding among O on Ru and CO's barrier to burning among O on Rh (with 0.44 of a layer, against the measured 0.5), and the mean absolute error was 0.18 eV (20% of the mean size) in rev-vdW-DF2, 0.33 (37%) in r²SCAN+rVV10, 0.18 (21%) in optB88-vdW and 0.27 (30%) in RPBE. These are too few for a pass.", "A lower arrangement may exist. A fragment that is no step's reactant has seldom had such a start.", "Of 161 random states and tops on covered faces, a search twice as long from another seed found one lower by over 0.1 eV for 29 (18%), by 1.12 eV at most, and only a higher one for 25. It found one for 1 of the 2 that had none.", "In 14 random cases with no spin in the narrower cells, VASP's r²SCAN+rVV10 gave the saddles' heights over their two ends within 0.008 eV of this program's on average (1.0% of their mean size), and 0.04 eV at worst."], "outcome": "The top is a saddle that was converged on DFT's forces, with a negative curvature along its mode. DFT relaxations from its two sides gave the structures before and after it. Those could stop at 0.05 eV/Å, so either may be a shelf and no true minimum.", "top_above_the_reactants_eV": {"covered": {"rev-vdW-DF2": 0.49, "r²SCAN+rVV10": 0.47, "optB88-vdW": 0.5, "RPBE": 0.52, "range": "0.05 eV, 10% of their mean size (0.03 eV without RPBE)"}, "clean": {"rev-vdW-DF2": 0.8, "r²SCAN+rVV10": 0.79, "optB88-vdW": 0.83, "RPBE": 0.91}}, "top_above_the_free_molecule_eV": {"covered": {"rev-vdW-DF2": -0.02, "r²SCAN+rVV10": -0.23, "optB88-vdW": 0.08, "RPBE": 0.22, "range": "0.45 eV, 327% of their mean size (0.31 eV without RPBE)", "signs": "differ"}, "clean": {"rev-vdW-DF2": 0.75, "r²SCAN+rVV10": 0.74, "optB88-vdW": 0.76, "RPBE": 0.92}}, "top_above_the_products_eV": {"covered": {"rev-vdW-DF2": 0.24, "r²SCAN+rVV10": 0.34, "optB88-vdW": 0.13, "RPBE": 0.17, "range": "0.21 eV, 95% of their mean size (0.21 eV without RPBE)"}, "clean": {"rev-vdW-DF2": 1.32, "r²SCAN+rVV10": 1.58, "optB88-vdW": 1.36, "RPBE": 1.36}}, "reaction_energy_eV": {"covered": {"rev-vdW-DF2": 0.25, "r²SCAN+rVV10": 0.13, "optB88-vdW": 0.37, "RPBE": 0.35, "range": "0.24 eV, 87% of their mean size (0.24 eV without RPBE)", "signs": "agree"}, "clean": {"rev-vdW-DF2": -0.52, "r²SCAN+rVV10": -0.79, "optB88-vdW": -0.54, "RPBE": -0.45}}, "rise_of_the_top_from_the_clean_face_eV": {"rev-vdW-DF2": -0.77, "r²SCAN+rVV10": -0.98, "optB88-vdW": -0.69, "RPBE": -0.71, "range": "0.29 eV, 37% of their mean size (0.29 eV without RPBE)", "signs": "agree"}, "rates": {"about": "By transition-state theory, at kT/h over the highest in free energy of the top and the two sides, with no tunnelling, diffusion or count of equivalent paths. Where two fragments meet, a constant is per site, and is to be multiplied by both coverages. The adsorbate's atoms vibrate harmonically on a rigid slab, with imaginary modes and those under 50 cm⁻¹ raised to that, which understates the entropy of what is loosely bound. They leave out the layer's own vibrations and the entropy of its arrangements.", "°C": [200, 300, 400], "forward": {"rev-vdW-DF2_zero_point_change_to_the_top_eV": -0.09, "rev-vdW-DF2_prefactor_over_the_top_at_300_°C_per_s": "2.9e+12", "log10_rate_constant_per_s": {"rev-vdW-DF2": [8.2, 9.0, 9.5], "r²SCAN+rVV10": [8.4, 9.1, 9.6], "optB88-vdW": [8.0, 8.8, 9.4], "RPBE": [7.9, 8.7, 9.3], "range": [0.5, 0.4, 0.3], "range_without_RPBE": [0.4, 0.3, 0.2]}}, "backward": {"rev-vdW-DF2_zero_point_change_to_the_top_eV": -0.03, "rev-vdW-DF2_prefactor_over_the_top_at_300_°C_per_s": "2.2e+13", "log10_rate_constant_per_s": {"rev-vdW-DF2": [11.1, 11.5, 11.9], "r²SCAN+rVV10": [9.9, 10.6, 11.1], "optB88-vdW": [12.2, 12.5, 12.7], "RPBE": [11.7, 12.1, 12.3], "range": [2.3, 1.9, 1.6], "range_without_RPBE": [2.3, 1.9, 1.6]}}, "from_the_gas": {"about": "Of an ideal gas that is trapped at every collision, and then either leaves or takes this step, on 15 sites a nm².", "collisions_per_site_and_s_at_10_Pa": [57000.0, 52000.0, 48000.0], "log10_chance_per_collision": {"rev-vdW-DF2": [-1.0, -1.0, -1.0], "r²SCAN+rVV10": [0.0, -0.1, -0.1], "optB88-vdW": [-2.0, -1.9, -1.7], "RPBE": [-3.5, -3.1, -2.8], "range": [3.5, 3.0, 2.7], "range_without_RPBE": [2.0, 1.8, 1.6]}}}, "in_rev-vdW-DF2": {"apart": {"H2*": "H to 1 Ni (×2)", "H*": "H to 2 Ni"}, "along_the_path": {"before": {"eV_against_the_top_on_the_structures_mesh": -0.5, "parting_H1–H2_Å": 0.84, "bonded": "H to 1 Ni (×2)"}, "top": {"eV_against_the_top_on_the_structures_mesh": 0.0, "parting_H1–H2_Å": 1.78, "bonded": "H to 1 Ni (×2)"}, "after": {"eV_against_the_top_on_the_structures_mesh": -0.14, "parting_H1–H2_Å": 2.76, "bonded": "H to 2 Ni; H to 1 Ni and 1 Si"}}, "at_the_top": {"bonds_to_the_slab_Å": {"H1–Ni(l)": [1.48], "H2–Ni(l)": [1.51]}, "bader_charge_e": -0.27, "bader_charges_e": {"H1": -0.1, "H2": -0.17}, "work_function_eV": {"the_layer_alone": 5.04, "with_it": 5.08}, "wavenumbers_cm-1": "201i 161 367 394 1801 1917", "structure_Å": "H1 0.00 0.00 1.99; H2 -1.52 -0.89 1.75; Ni(l) -0.58 -0.37 0.68"}}, "notes": ["H2* is bound differently on the clean face (no bond to the slab), so the two faces' values are of unlike states."], "run_times": ["a search for a fragment's layers with the learned potential PET-MAD (135 atoms): 3,081 s on 16 vCPUs (AMD EPYC).", "anneals by molecular dynamics, and relaxations with a learned potential, and not DFT (123 atoms): 106 s on one shared H100.", "relaxations with a learned potential, and not DFT (123 atoms): 2 s on one shared H100.", "rev-vdW-DF2 relaxation of a slab in our DFT code, 3 runs (123 atoms): 167 to 231 s each on 16 vCPUs (AMD EPYC).", "rev-vdW-DF2 single point on a slab in our DFT code, with a search for lower electronic states, 3 runs (123 to 125 atoms): 33 to 751 s each on 16 vCPUs (AMD EPYC, Intel Xeon).", "a search for a fragment's poses with the learned potential PET-MAD (125 atoms): 413 s on 16 vCPUs (AMD EPYC).", "a search for a step's saddles with the learned potential PET-MAD (125 atoms): 1,739 s on 16 vCPUs (AMD EPYC).", "rev-vdW-DF2 search for a saddle and its ends in our DFT code, with the learned potential PET-MAD choosing the steps (125 atoms): 2,320 s on 16 vCPUs (AMD EPYC).", "r²SCAN+rVV10 single point on a slab in our DFT code, with a search for lower electronic states, 2 runs (123 to 125 atoms): 295 to 551 s each on 16 vCPUs (AMD EPYC, Intel Xeon).", "optB88-vdW single point on a slab in our DFT code, with a search for lower electronic states, 2 runs (123 to 125 atoms): 51 to 96 s each on 16 vCPUs (AMD EPYC).", "RPBE single point on a slab in our DFT code, with a search for lower electronic states, 2 runs (123 to 125 atoms): 37 to 72 s each on 16 vCPUs (AMD EPYC).", "r²SCAN+rVV10 single point on a slab in our DFT code, with a search for lower electronic states, 2 runs (123 to 125 atoms): 535 to 1,330 s each on 32 vCPUs (Intel Xeon).", "rev-vdW-DF2 force constants of an adsorbate by finite differences in our DFT code (125 atoms): 219 s on 16 vCPUs (AMD EPYC)."]}